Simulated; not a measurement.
{"formula": "ScPdSn", "space_group": "P-62m", "property": "orbital make-up of the electronic states", "method": {"name": "r²SCAN, with Löwdin's projections of the states", "program": "our DFT code", "known_error": "In our tests on 61 crystals, our DFT code and VASP agreed within 0.05 eV on a centre and 1 point on a share nine times in ten, but another choice of orbitals often changes a share by 10 to 60% of itself, and typically moves a centre by 0.1 eV, or by 0.3 for an early metal's d and 0.7 for a metal's p."}, "notes": ["Our DFT code projects the states on free atoms' orbitals, made orthogonal by Löwdin's method, and our own script averages over energy, so counts and shares are approximate.", "A shell's centre is the mean energy of the middle 80% of its filled states, over all its element's atoms, and its marks are the means around their 10% and 90% points. Its count includes its share of the bonds, so a formally empty shell has one too.", "Energies are from the Fermi level, and states are counted down to −12 eV, or −17 for Sc 3d, Sn 5s and Sn 5p. A shell may have gaps between its marks, so its centre is a mean and needn't be a level. Weight in a distant band can pull a mark far out, and the centre too.", "Densities of states are of both spins, and are converged to about 5%, except beside narrow peaks and in dips. Those at the Fermi level are averaged over about 0.1 eV, so beside a steep edge they take in its tail.", "The rest of the states lies in shells that aren't named, such as most elements' outer s, or in no orbital, as between the atoms. Most metals' empty p shells aren't projected on, so their neighbours' counts and shares take in part of that weight.", "The d shell of Sc is wide enough to take in part of the neighbours' states, so its weight in the filled states and at the Fermi level can be too high.", "These states are calculated without spin–orbit coupling, which would split Sn 5p."], "structure": {"cell": {"a": 7.508, "c": 3.583}, "sites": [["Sc", "3f", 0.392, 0, 0], ["Pd", "1a", 0, 0, 0], ["Pd", "2d", "1/3", "2/3", 0.5], ["Sn", "3g", 0.7252, 0, 0.5]], "relaxed_in": "r²SCAN", "starting_structure": "a calculated one from the Alexandria database"}, "values": {"filled_shells": {"Sc 3d": {"electrons_per_atom": 1.8, "centre_eV": -2.29, "lower_mark_eV": -5.7, "upper_mark_eV": -0.4}, "Pd 4d": {"electrons_per_atom": 9.3, "centre_eV": -3.86, "lower_mark_eV": -5.0, "upper_mark_eV": -2.5}, "Sn 5s": {"electrons_per_atom": 1.4, "centre_eV": -8.13, "lower_mark_eV": -9.8, "upper_mark_eV": -3.0}, "Sn 5p": {"electrons_per_atom": 3.0, "centre_eV": -3.3, "lower_mark_eV": -5.9, "upper_mark_eV": -1.0}}, "states_at_the_fermi_level_per_eV_per_atom": 0.28, "mean_states_per_eV_per_atom_in_ranges_from_the_fermi_level": {"−1.5 to 0 eV": 0.43, "−0.3 to 0 eV": 0.33, "0 to 0.3 eV": 0.33, "0 to 1.5 eV": 0.77}, "shares_at_the_fermi_level_percent": {"Sc 3d": 44, "Sn 5p": 20, "Pd 4d": 13, "Sn 5s": 5, "the rest": 17}, "states_at_the_fermi_level_per_eV_per_atom_of_its_element": {"Sc 3d": 0.38, "Pd 4d": 0.12, "Sn 5s": 0.041, "Sn 5p": 0.17}}, "ground_state": {"method": "r²SCAN", "program": "our DFT code", "energy_above_hull_meV_per_atom": 0, "magnetic_order": "none"}, "notes_on_the_results": {"notes": ["Within 1.5 eV of the Fermi level the density of states, per eV and atom and averaged over about 0.1 eV, is highest (1.14) at the upper end of that range. Within 1.5 eV of the Fermi level it is lowest (0.28) at the Fermi level."]}, "run_times": {"this_property": ["Our DFT code, r²SCAN single point with density of states (9 atoms, 360 k-points, 1,800-point k-mesh for the density of states): 31 s on 16 vCPUs (AMD EPYC)."]}}